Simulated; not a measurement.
{"material": "amorphous Hf₇₆Al₁₈La₆ oxynitride with 24% N", "nominal_atomic_percent": {"Al": 6.72, "Hf": 28.37, "La": 2.24, "N": 15.04, "O": 47.63}, "how_its_cells_were_made": "The learned potential PET-MAD-S 1.6 cooled 6 melts of about 100 atoms (starting temperature 4400 to 4500 K) at 96 to 99 K/ps, with its pressure corrected to DFT's, to 45% of their starting temperature, and then to 300 K in a few ps. VASP, in r²SCAN+rVV10 without spin, then relaxed each glass's atoms and volume at 0 K. Springs kept the hot anions from pairing. So fast a quench leaves more disorder than a real glass has, and the composition may really crystallise or unmix.", "cells": 6, "density": {"method": "The volume that VASP's r²SCAN+rVV10 gave after the learned potential's quench.", "known_error": "It was 4% from the measured density (root mean square) in 45 oxide glasses and dense films.", "g_per_cm3": 8.6}, "thermal_conductivity": {"method": "Calculated by the harmonic theory of Allen and Feldman, in r²SCAN+rVV10 without spin, by our plane-wave PAW DFT code. That relaxed each cell's atoms again at its volume, to 0.003 eV/Å, and found its force constants by perturbation theory, at 500 eV and Γ. They were interpolated to 4×4×4 wavevectors, with the long-ranged forces of the Born charges. A mode's diffusivity sums its couplings to the others by the heat flux, and we gave that sum's delta function a Gaussian's standard deviation of 1.2 meV, which is four spacings of the lower half of the modes. The modes have Bose–Einstein statistics, and the structure is frozen at every temperature. Anharmonicity, the long free paths of sound waves, any electrons' heat and a film's interfaces are left out.", "known_error": "It usually reads low, and it failed its check on films. For about 55 bulk oxide glasses at room temperature, it gave a median 0.8 of the measured value, and 0.65 to 1.1 for eight in ten. About a quarter of those were measured as diffusivities, which we multiplied by our own heat capacities. For 19 oxide and nitride films the median was 0.8 too, but that range was 0.5 to 1.6, and it predicted the changes between one laboratory's films no better than assuming none. In–Zn and In–Ga–Zn oxides read 0.45 to 0.75, and no oxide of Hf or Zr could be checked. Other temperatures are nearly unchecked, and the cold values can be much lower still, as Si₃N₄'s was at 100 K.", "numerical_tests": "In tests on three to fourteen oxide cells each, other k-points, a higher cutoff or HSE06 moved the value at 300 K by under 2%. Twice the atoms moved Al₂O₃'s by 2%, and SiO₂'s by −1 ± 8%. VASP's force constants, with our own sum, agreed within 3% in two cells.", "cautions": ["Some of these results are doubtful; see the notes after them."], "at_300_k_w_per_m_k": 0.782, "its_standard_error_over_the_cells": 0.01, "by_cell_at_300_k_w_per_m_k": {"1": 0.736, "2": 0.821, "3": 0.775, "4": 0.782, "5": 0.764, "6": 0.813}, "thermal_diffusivity_at_300_k_mm2_per_s": 0.32, "by_temperature_w_per_m_k": {"100 K": 0.381, "150 K": 0.524, "200 K": 0.636, "250 K": 0.72, "300 K": 0.782, "400 K": 0.86, "500 K": 0.904, "600 K": 0.931}, "notes_on_the_results": {"cautions": ["In cell 2, some interpolated modes away from Γ are imaginary, and are left out."]}}, "minimum_thermal_conductivity": {"method": "Cahill and Pohl's formula, for comparison, with the speeds of sound from Voigt's averages of VASP's r²SCAN+rVV10 elastic constants. For those a learned potential proposed how the ions follow a strain.", "known_error": "For about 75 oxides and nitrides, the value at 300 K was a median 1.0 times the measured one, and 0.7 to 1.6 for eight in ten. Such cells' Young's moduli average about a fifth under the measured ones, so the speeds are probably a tenth low.", "longitudinal_and_transverse_speeds_km_per_s": [5.1, 2.65], "at_300_k_w_per_m_k": 0.95, "at_high_temperature_w_per_m_k": 1.1}, "thermodynamics": {"method": "Our harmonic sums over the same r²SCAN+rVV10 modes of our DFT code, at constant volume.", "known_error": "They weren't checked against measurements. They leave out anharmonicity, expansion, the glass transition and the configurational entropy.", "heat_capacity_j_per_g_k": {"100 K": 0.119, "150 K": 0.177, "200 K": 0.223, "250 K": 0.258, "300 K": 0.285, "400 K": 0.319, "500 K": 0.339, "600 K": 0.351}, "vibrational_entropy_at_300_k_j_per_k_and_mole_of_atoms": 19.8, "zero_point_energy_mev_per_atom": 70.2}, "vibrations": {"method": "Our sums over the same harmonic r²SCAN+rVV10 modes and Allen–Feldman diffusivities of our DFT code, with the cells pooled. A participation ratio is 1 where all atoms share a mode's energy equally.", "known_error": "They weren't checked against measurements. In four cells of various glasses, VASP's wavenumbers agreed within about 5 cm⁻¹ (root mean square). So small a cell describes the lowest band poorly, and overstates a localised mode's participation ratio.", "columns": ["per cent of the modes", "their mean diffusivity in mm²/s", "per cent of the conductivity at 300 K", "their mean participation ratio at Γ", "per cent of the infrared intensity at Γ, by the Born charges of every cell"], "by_wavenumber_per_cm": {"0 to 50": [1.7, 0.816, 5.9, 0.17, 0.2], "50 to 100": [8.4, 0.451, 15.7, 0.22, 0.8], "100 to 150": [10.3, 0.362, 15.2, 0.24, 1.6], "150 to 200": [8.8, 0.314, 11.0, 0.3, 2.9], "200 to 250": [7.3, 0.231, 6.5, 0.33, 5.9], "250 to 300": [6.1, 0.249, 5.5, 0.33, 9.4], "300 to 350": [6.5, 0.274, 6.2, 0.32, 11.8], "350 to 400": [6.6, 0.292, 6.3, 0.32, 11.0], "400 to 450": [6.5, 0.301, 5.9, 0.31, 11.5], "450 to 500": [6.8, 0.304, 5.7, 0.31, 12.4], "500 to 550": [6.3, 0.295, 4.7, 0.29, 8.7], "550 to 600": [5.6, 0.29, 3.7, 0.28, 6.8], "600 to 650": [4.3, 0.267, 2.4, 0.26, 4.7], "650 to 700": [4.0, 0.284, 2.1, 0.25, 3.6], "700 to 750": [3.8, 0.252, 1.6, 0.21, 2.9], "750 to 800": [3.1, 0.193, 0.9, 0.16, 2.0], "800 to 850": [2.3, 0.156, 0.5, 0.11, 2.3], "850 to 900": [1.3, 0.078, 0.1, 0.05, 1.3], "900 to 950": [0.3, 0.055, 0.0, 0.03, 0.4]}}, "dielectric_response": {"method": "Perturbation theory in r²SCAN+rVV10 by our DFT code, on a shifted 2×2×2 mesh, with the ions' part from the harmonic modes at Γ. One soft mode can dominate that part in a cell, so these are medians over every cell.", "known_error": "These weren't themselves checked against measurements. In 356 oxide cells both constants were a median 2% above those of a method in VASP, whose static constant erred by about 25% against measured oxides. That one was 1.6 to 1.8 times too high for five of nine films with much La or Zr, and only 0.4 to 0.6 of the four highest measured constants, those of Nb₂O₅, SrTa₂O₆, LaLuO₃ and a bismuth borate.", "electronic_dielectric_constant": 4.82, "static_dielectric_constant": 20.4, "mean_born_charges_e": {"Al": 2.95, "Hf": 4.81, "La": 4.22, "N": -3.04, "O": -2.52}}, "run_times": ["r²SCAN+rVV10 relaxation, perturbation theory with a field and Allen–Feldman sums in our DFT code, 6 runs (99 to 102 atoms): 722 to 907 s each on 16 vCPUs (AMD EPYC)."]}